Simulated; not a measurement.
{"formula": "Y6WO12", "space_group": "R-3", "property": "surface energy and band edges", "of": {"face": "(2 1 -3 4)", "termination": "2 O, with Y6WO8 at 0.37 Å beneath it as cut"}, "method": {"name": "r²SCAN on a slab, with HSE06 for the band edges that are marked so", "program": "dft", "known_error": "In our tests on ten faces, ionisation energies were on average 0.4 eV off in HSE06 and 0.8 in r²SCAN, and up to 1.1 and 1.7 too low (MgO), and seven faces' affinities 0.3 and 0.4 eV off on average, and up to 0.9 and 1.2; the surface energy is untested."}, "notes": ["The band edges are the crystal's own, and leave out the face's states in the gap.", "The cut breaks 16.2 Y–O (2.18 to 2.68 Å) and 1.5 W–O (1.94 Å) bonds per nm², for the two new faces together.", "The slab is bare and stoichiometric. A learned potential (PET-OMat) chose its cut and starting positions, from which r²SCAN relaxed it, with its middle held. A reconstruction may have been missed.", "The values leave out spin–orbit coupling.", "The remaining notes are on the crystal's structure and ground state.", "In a wide-gap oxide of Ti, V, Nb, Ta, Mo or W, the gap in r²SCAN is typically 0 to 15% below the measured edge of absorption, by our tests."], "values": {"surface_energy_J_per_m2": 1.31, "ionisation_energy_eV": 5.67, "electron_affinity_eV": 2.19, "ionisation_energy_hse06_eV": 6.39, "electron_affinity_hse06_eV": 1.84, "gap_at_face_eV": 2.39, "filled_surface_states_above_valence_top_eV": 0.97, "empty_surface_states_below_conduction_bottom_eV": 0.13, "tensile_surface_stress_averaged_over_directions_N_per_m": 0.4, "outer_atoms_move_out_from_slab_middle_A": {"O": -0.02}}, "structure": {"cell": {"a": 9.762, "c": 9.323}, "sites": [["Y", "18f", 0.0419, 0.2546, 0.6439], ["W", "3a", 0, 0, 0], ["O", "18f", 0.0318, 0.2234, 0.4002], ["O", "18f", 0.0377, 0.1825, 0.8878]], "relaxed_in": "r²SCAN", "starting_structure": "a measured one from the Crystallography Open Database", "slab": {"atoms": 171, "thickness_A": 16.9, "surface_cell": {"a": 6.44, "b": 21.25, "gamma": 95.2}}}, "ground_state": {"method": "r²SCAN", "program": "dft", "energy_above_hull_meV_per_atom": 0, "magnetic_order": "none"}, "run_times": {"this_property": ["The learned potential PET-OMat, first guess at the structure, which DFT may not use (19 atoms): 12 s on 4 vCPUs (Intel Xeon).", "The learned potential PET-OMat, screening and relaxations of candidate slabs, 3 runs (at most 128 atoms): from 95 s (1 face) to 7.8 min (15 faces) on 16 vCPUs, summing to 15 min.", "r²SCAN relaxation in a fixed cell, 6 runs (cell with vacuum): from 73 s (57 atoms, 6 k-points, 7 steps) to 15 min (171 atoms, 3 k-points, 9 steps) on 16 vCPUs (AMD EPYC), summing to 29 min.", "r²SCAN single point, 9 runs (cell with vacuum): from 19 s (76 atoms, 9 k-points) to 4.4 min (171 atoms, 4 k-points) on 16 vCPUs, summing to 11 min.", "r²SCAN single point, 3 runs (19 atoms): from 7 s (52 k-points) to 10 s (72 k-points) on 4 vCPUs (AMD EPYC), summing to 25 s.", "r²SCAN single point with band energies, 3 runs (cell with vacuum): from 99 s (114 atoms, 9 k-points, bands at 6 k-points) to 6.3 min (171 atoms, 4 k-points, bands at 11 k-points) on 16 vCPUs, summing to 13 min.", "r²SCAN single point with band energies, 2 runs (19 atoms, bands at 1 k-point): 3 s (3×3×3 k-mesh) and 5 s (54 k-points) on 4 vCPUs (AMD EPYC).", "HSE06 single point with band energies (19 atoms, 3×3×3 k-mesh, bands at 4 k-points): 75 s on 16 vCPUs (Intel Xeon).", "HSE06 single point, 2 runs (4 k-points, cell with vacuum): 5.3 min (57 atoms) and 8.9 min (76 atoms) on 16 vCPUs (AMD EPYC).", "HSE06 single point (114 atoms, 2 k-points, cell with vacuum): 15 min on 32 vCPUs (AMD EPYC).", "Together these used 30 vCPU-hours.", "These runs were for 3 cuts of its faces together."]}}